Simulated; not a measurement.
{"formula": "InGaAlSb3", "space_group": "Imm2", "property": "point defect", "of": {"defect": "Sn on In's site"}, "method": {"name": "r²SCAN+rVV10 supercell at one k-point, searched from several starting structures in PBEsol, corrected for its size, and set against HSE06's band edges", "program": "VASP 6.6.1, with our DFT code for the band edges and the permittivity, and pydefect 0.10.1 for the correction"}, "notes": ["Charges from +1 to −3 were calculated, in a supercell of 54 atoms whose images lie 13.3 Å apart. There, at one mean-value k-point, away from Γ, VASP relaxed 21 defect structures with PBEsol, and then, with r²SCAN+rVV10, the best at each charge that the defect held. A relaxation stops, often at its first step in the second functional, once it is predicted to gain under 4 meV more in the first or 8 meV in the second, and that gain is counted. One that runs out of steps may have up to 50 meV left. The size correction (after Kumagai and Oba) uses a static permittivity of 14.6 to 14.9 by axis.", "Only the nearest neighbours are listed, so longer bonds may be left out.", "The remaining notes are on the crystal's structure and ground state.", "Without spin–orbit coupling, a narrow gap in r²SCAN+rVV10 of a compound of Sb, Te, Hg or Tl can be too wide as well as too narrow.", "With spin–orbit coupling a gap in r²SCAN+rVV10 is usually too narrow, so it needn't be nearer the real one than the gap without."], "caution": "Some of these results are doubtful; see the notes after them.", "values": {"host_band_gap_eV": 0.95, "stable_charges": [1, 0], "transition_levels": [{"charges": "+1/0", "above_valence_band_eV": 0.94, "below_conduction_band_eV": 0.01, "kind": "shallow donor"}], "formation_energy_with_fermi_level_at_valence_band_top_eV": {"+1": -0.18, "0": 0.76, "-1": 2.06}, "formation_energy_with_fermi_level_in_mid_gap_eV": 0.3, "growth_for_these_energies": {"favours_the_defect": "most", "chemical_potentials_from_elements_at_0_K_eV": {"Sn": -0.02, "In": -0.41}, "in_equilibrium_with": ["the phases into which the crystal would decompose, in its place", "solid InAlSb₂ from Alexandria", "solid AlSb from the Materials Project", "solid SnSb from the Materials Project"]}}, "structure": {"cell": {"a": 4.417, "b": 4.424, "c": 18.834}, "sites": [["In", "2a", 0, 0, 0], ["Ga", "2a", 0, 0, 0.3305], ["Al", "2a", 0, 0, 0.6705], ["Sb", "2b", 0, 0.5, 0.2509], ["Sb", "2b", 0, 0.5, 0.5911], ["Sb", "2b", 0, 0.5, 0.9095]], "relaxed_in": "r²SCAN+rVV10", "starting_structure": "a calculated one from the Materials Project"}, "ground_state": {"method": "r²SCAN+rVV10", "program": "our DFT code", "energy_above_hull_meV_per_atom": 13, "magnetic_order": "none"}, "notes_on_the_results": {"notes": ["Aligned by the mean electrostatic potential, HSE06's valence-band top lies 0.16 eV below r²SCAN+rVV10's, and its conduction-band bottom 0.17 eV above r²SCAN+rVV10's, whose gap is 0.62 eV with the supercell's settings. These values leave out spin–orbit coupling, which narrows the ground state's gap by 0.20 eV. Unless it is said below, a deep level stays put while those edges move, so its depth changes by that edge's shift.", "The level (+1/0) is shallow: no deeper state of its electron was found by a search that began in PBEsol, and a hydrogen-like model with a calculated band mass of 0.088 free-electron masses binds it by under 0.01 eV. No negative state was found to be stable in the gap (though the crossing (+1/−1) lies only 0.17 eV inside the conduction band).", "At a charge of +1, it has 4 Sb at 2.82 Å, where In had 4 Sb at 2.79 Å.", "At a charge of −1 it or the atoms near it can rearrange, but the best such structure that was found misses being stable by 0.35 eV where it comes nearest: it has 3 Sb at 2.84 to 2.87 Å, 2 Al at 3.16 to 3.21 Å and 1 In at 3.35 Å, where In had 4 Sb at 2.79 Å (of which 1 Sb is now 4.10 Å away), and lies 1.8 Å off the site.", "These energies put the crystal 13 meV per atom above its competing phases of other formulas, which is within the functional's error, so it is taken as level with them, which narrows the chemical potentials' range or fixes them.", "With the Fermi level at the valence-band top, the formation energy is 3.81 eV at a charge of −2 and 5.77 eV at −3. By these runs those charges are never stable, and in a larger cell the defect may not keep them.", "With the Fermi level less than 0.18 eV above the valence-band top its energy is below zero, so it would form until it had pushed the Fermi level back."], "on_the_method": {"known_error": "Twenty donors' levels were 0.15 eV from measured ones on average, but the seven deeper than 0.1 eV were 0.4 off and the worst 1.4; formation energies were 0.5 eV off for Schottky and Frenkel pairs, nearly all in halides, and a like calculation of neutral oxygen vacancies was 0.8 eV off."}}, "run_times": {"this_property": ["Our DFT code, r²SCAN single point, 2 runs (6 atoms): 11 s (48 k-points) and 31 s (200 k-points) on 4 vCPUs (AMD EPYC).", "Our DFT code, r²SCAN single point with band energies, 2 runs (6 atoms, 147 k-points): 13 s (bands at 4 k-points) and 29 s (bands at 110 k-points) on 4 vCPUs (AMD EPYC).", "Our DFT code, HSE06 single point with band energies (6 atoms, 72 k-points, bands at 2 k-points): 49 s on 16 vCPUs (AMD EPYC).", "Our DFT code, r²SCAN single point with band energies (6 atoms, 147 k-points, bands at 4 k-points): 10 s on 4 vCPUs (AMD EPYC).", "Our DFT code, r²SCAN DFPT Γ-point phonons, permittivity and Born charges with their ground state (6 atoms, 200 k-points, further k-points of its own for the field's response): 73 s on 16 vCPUs (AMD EPYC).", "pydefect, finite-size charge corrections, 29 runs: 2 to 3 s each on 4 vCPUs (AMD EPYC), summing to 70 s.", "Its runs, timed or not, include those on the perfect crystal, and any on an element, but not those behind its hull of competing phases."]}}